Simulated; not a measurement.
{"material": "amorphous Zr₀.₆Sn₀.₄O₂ on 3C-SiC", "family": "amorphous insulators on silicon, germanium and other cubic channels", "design": {"channel": "3C-SiC", "host": "Zr", "guest": "Sn", "share": 0.4, "nitrogen": 0}, "what": "one periodic stack of amorphous Zr₀.₆Sn₀.₄O₂ and 3C-SiC(001), with two interfaces", "formula": "Sn11Zr16C60O74Si70", "method": "A stack is periodic, with two abrupt interfaces on 3C-SiC(001), and has no native oxide, interlayer, hydrogen or fixed charge. Both of the channel's faces end in Si. The insulator has just enough extra anions to take the electrons of the faces' cut bonds. The insulator was melted and quenched between the faces by the learned potential PET-MAD, with every mass set to 25 u, under restraints that keep the channel whole, its back bonds free of anions, the anions apart and the film unpolarised. Then r²SCAN relaxed it for up to about eight steps at one k-point, with the channel's inner planes held, and lined up the two sides by the potentials at their atoms. The insulator's edges are medians over 6 cells of the glass alone, which PET-MAD quenched and r²SCAN relaxed. They are from PBE0 with 1/ε∞ of exact exchange, in one snapshot of PET-MAD's zero-point and 300 K vibrations. The channel's edges are HSE06's at r²SCAN's lattice, with the valence edge raised as spin–orbit coupling raises r²SCAN's. The code is our DFT code, but for the channel's lattice and spin–orbit shift and the glass's ε∞, which are VASP's.", "check_against_measurements": {"summary": "This method failed its check, against internal photoemission from one group on 12 channels and photoemission from seven groups on silicon. Between channels, a change in the insulator's conduction edge over the channel's valence edge was 0.68 eV off (root mean square), where 0.5 was allowed and predicting no change gives 0.70. A change of insulator was 0.69 eV off for electrons, against 0.64, and 0.87 for holes, against 0.92. Without silica, both were about twice as far off as predicting no change. Against internal photoemission, the conduction edges of insulators other than silica lay 0.5 eV too low on silicon, on average, and 0.5 eV too high on germanium. Barriers for holes were 0.7 eV too high on average, and Al₂O₃'s and HfO₂'s on silicon 0.9 to 2.3 eV too high. Nine of the alloy channels weren't compared, SiGe among them. The channel's gap, which the barrier for electrons subtracts, is unchecked, as are the density, the permittivity and the bonds.", "properties": {}}, "caveats": ["The potential feels no long-range field, and it sets where the ions near the interface end up, and so the interface's dipole. Melting eight pairs again in r²SCAN moved their mean barriers by up to 0.7 eV, and the standard errors leave that out.", "A stack has a gap if r²SCAN gives it over 0.3 eV at its one k-point. The others are averaged in, and the mean is unsound if they are the majority.", "By our own rule, a cell is partly crystallised if its cations' strongest Bragg peak is over half a perfect crystal's. Glassy ones have 0.15 to 0.4 of it, and some lie between.", "The hybrid's gaps of these glasses can miss those of real films by about 2 eV either way. Silica's is 9.9 eV against a measured 8.9 (Afanas'ev and Stesmans, 2000)."], "this_stack": {"electron_barrier_ev": 0.3, "hole_barrier_ev": 2.111, "r2scan_gap_at_one_k_point_ev": 1.85}, "mean_of_all_stacks": {"electron_barrier_ev": 0.637, "hole_barrier_ev": 1.774, "percent_with_a_gap": 80.0}, "partly_crystallised": false, "strongest_bragg_peak_of_the_cations": 0.397, "mean_atom_of_the_channel_faces": {"bonds_to_insulator_anions": 2.05, "bonds_to_insulator_cations": 0.0, "bonds_along_the_face": 0.0, "share_with_under_four_bonds": 0.0}, "largest_force_left_ev_angstrom": 0.076, "quench_ps": 14.4, "structure_from_learned_potential": {"lattice_angstrom": [[8.708, 4.354, 0.0], [-4.354, 8.708, 0.0], [0.0, 0.0, 29.987]], "sites_fractional": [["Si", 0.9867, 0.998, 0.4296], ["Si", 0.2659, 0.0991, 0.4371], ["Si", 0.1696, 0.4074, 0.441], ["Si", 0.525, 0.514, 0.4403], ["Si", 0.3863, 0.8015, 0.4333], ["Si", 0.6939, 0.8886, 0.4488], ["Si", 0.6155, 0.1986, 0.439], ["Si", 0.8994, 0.2972, 0.4273], ["Si", 0.8124, 0.6038, 0.4339], ["Si", 0.0979, 0.7024, 0.4342], ["C", 0.2421, 0.2584, 0.4023], ["C", 0.3388, 0.9561, 0.3998], ["C", 0.45, 0.6487, 0.4005], ["C", 0.5491, 0.3508, 0.4045], ["C", 0.646, 0.0464, 0.4035], ["C", 0.7479, 0.7529, 0.4019], ["C", 0.8532, 0.453, 0.3968], ["C", 0.9451, 0.1483, 0.3942], ["C", 0.0461, 0.8472, 0.3972], ["C", 0.148, 0.5505, 0.3999], ["Si", 0.0993, 0.2019, 0.362], ["Si", 0.1962, 0.9, 0.3622], ["Si", 0.3015, 0.5971, 0.3639], ["Si", 0.3978, 0.3015, 0.366], ["Si", 0.4971, 0.0013, 0.3655], ["Si", 0.6003, 0.7022, 0.3643], ["Si", 0.6979, 0.4003, 0.3632], ["Si", 0.7913, 0.0958, 0.3628], ["Si", 0.8943, 0.7994, 0.3632], ["Si", 0.002, 0.5013, 0.3616], ["C", 0.15, 0.05, 0.3267], ["C", 0.45, 0.15, 0.3267], ["C", 0.35, 0.45, 0.3267], ["C", 0.65, 0.55, 0.3267], ["C", 0.55, 0.85, 0.3267], ["C", 0.85, 0.95, 0.3267], ["C", 0.75, 0.25, 0.3267], ["C", 0.05, 0.35, 0.3267], ["C", 0.95, 0.65, 0.3267], ["C", 0.25, 0.75, 0.3267], ["Si", 0.0, 0.0, 0.2904], ["Si", 0.3, 0.1, 0.2904], ["Si", 0.2, 0.4, 0.2904], ["Si", 0.5, 0.5, 0.2904], ["Si", 0.4, 0.8, 0.2904], ["Si", 0.7, 0.9, 0.2904], ["Si", 0.6, 0.2, 0.2904], ["Si", 0.9, 0.3, 0.2904], ["Si", 0.8, 0.6, 0.2904], ["Si", 0.1, 0.7, 0.2904], ["C", 0.25, 0.25, 0.2541], ["C", 0.35, 0.95, 0.2541], ["C", 0.45, 0.65, 0.2541], ["C", 0.55, 0.35, 0.2541], ["C", 0.65, 0.05, 0.2541], ["C", 0.75, 0.75, 0.2541], ["C", 0.85, 0.45, 0.2541], ["C", 0.95, 0.15, 0.2541], ["C", 0.05, 0.85, 0.2541], ["C", 0.15, 0.55, 0.2541], ["Si", 0.1, 0.2, 0.2178], ["Si", 0.2, 0.9, 0.2178], ["Si", 0.3, 0.6, 0.2178], ["Si", 0.4, 0.3, 0.2178], ["Si", 0.5, 1.0, 0.2178], ["Si", 0.6, 0.7, 0.2178], ["Si", 0.7, 0.4, 0.2178], ["Si", 0.8, 0.1, 0.2178], ["Si", 0.9, 0.8, 0.2178], ["Si", 1.0, 0.5, 0.2178], ["C", 0.15, 0.05, 0.1815], ["C", 0.45, 0.15, 0.1815], ["C", 0.35, 0.45, 0.1815], ["C", 0.65, 0.55, 0.1815], ["C", 0.55, 0.85, 0.1815], ["C", 0.85, 0.95, 0.1815], ["C", 0.75, 0.25, 0.1815], ["C", 0.05, 0.35, 0.1815], ["C", 0.95, 0.65, 0.1815], ["C", 0.25, 0.75, 0.1815], ["Si", 0.0, 0.0, 0.1452], ["Si", 0.3, 0.1, 0.1452], ["Si", 0.2, 0.4, 0.1452], ["Si", 0.5, 0.5, 0.1452], ["Si", 0.4, 0.8, 0.1452], ["Si", 0.7, 0.9, 0.1452], ["Si", 0.6, 0.2, 0.1452], ["Si", 0.9, 0.3, 0.1452], ["Si", 0.8, 0.6, 0.1452], ["Si", 0.1, 0.7, 0.1452], ["C", 0.25, 0.25, 0.1089], ["C", 0.35, 0.95, 0.1089], ["C", 0.45, 0.65, 0.1089], ["C", 0.55, 0.35, 0.1089], ["C", 0.65, 0.05, 0.1089], ["C", 0.75, 0.75, 0.1089], ["C", 0.85, 0.45, 0.1089], ["C", 0.95, 0.15, 0.1089], ["C", 0.05, 0.85, 0.1089], ["C", 0.15, 0.55, 0.1089], ["Si", 0.1043, 0.2032, 0.0707], ["Si", 0.2007, 0.9015, 0.0734], ["Si", 0.2997, 0.5993, 0.0738], ["Si", 0.3964, 0.2975, 0.0711], ["Si", 0.4994, 0.9982, 0.0722], ["Si", 0.6017, 0.6973, 0.0734], ["Si", 0.7005, 0.3991, 0.0729], ["Si", 0.8, 0.101, 0.0729], ["Si", 0.8984, 0.8026, 0.0734], ["Si", 0.0011, 0.5019, 0.072], ["C", 0.1532, 0.0494, 0.0354], ["C", 0.4451, 0.1448, 0.0331], ["C", 0.3489, 0.4521, 0.0366], ["C", 0.651, 0.5482, 0.0368], ["C", 0.5529, 0.8452, 0.0375], ["C", 0.8496, 0.9521, 0.0368], ["C", 0.7511, 0.2503, 0.0365], ["C", 0.0572, 0.356, 0.0326], ["C", 0.9474, 0.655, 0.0374], ["C", 0.2502, 0.7503, 0.0387], ["Si", 0.998, 0.0079, 0.0016], ["Si", 0.3035, 0.0644, 0.9953], ["Si", 0.2019, 0.4377, 0.9955], ["Si", 0.5022, 0.4924, 0.002], ["Si", 0.4061, 0.781, 0.0037], ["Si", 0.7006, 0.8986, 0.0017], ["Si", 0.6017, 0.1966, 0.0011], ["Si", 0.9007, 0.3041, 0.0005], ["Si", 0.8, 0.6014, 0.0016], ["Si", 0.0942, 0.7194, 0.0037], ["Zr", 0.9511, 0.6209, 0.7142], ["O", 0.7503, 0.7502, 0.9765], ["Sn", 0.8307, 0.1159, 0.8176], ["O", 0.9748, 0.4154, 0.7086], ["O", 0.9551, 0.6521, 0.4605], ["O", 0.3609, 0.9156, 0.9754], ["Sn", 0.7852, 0.7316, 0.8026], ["O", 0.2652, 0.3282, 0.5528], ["O", 0.3298, 0.6351, 0.8644], ["O", 0.4724, 0.2595, 0.6307], ["O", 0.8059, 0.5798, 0.8434], ["O", 0.2429, 0.7493, 0.4608], ["O", 0.1812, 0.9426, 0.8509], ["O", 0.5551, 0.3467, 0.9765], ["O", 0.7463, 0.6263, 0.7429], ["Zr", 0.2708, 0.8702, 0.5833], ["O", 0.0602, 0.4725, 0.889], ["O", 0.5532, 0.8034, 0.7137], ["O", 0.0826, 0.9293, 0.6221], ["O", 0.3335, 0.159, 0.4808], ["Zr", 0.2932, 0.5803, 0.662], ["O", 0.9479, 0.1541, 0.9764], ["O", 0.849, 0.4533, 0.9762], ["O", 0.0943, 0.6505, 0.665], ["O", 0.9357, 0.1544, 0.5204], ["O", 0.5861, 0.245, 0.7084], ["O", 0.0128, 0.1027, 0.7794], ["Sn", 0.9831, 0.6464, 0.6049], ["O", 0.0289, 0.3268, 0.4595], ["O", 0.7239, 0.0726, 0.573], ["Sn", 0.4152, 0.1957, 0.5393], ["O", 0.14, 0.5852, 0.9755], ["O", 0.1644, 0.6782, 0.5701], ["O", 0.6271, 0.8963, 0.6284], ["O", 0.5194, 0.8562, 0.459], ["O", 0.1215, 0.0419, 0.457], ["Zr", 0.397, 0.8068, 0.838], ["O", 0.3299, 0.6563, 0.7261], ["O", 0.8534, 0.9612, 0.4581], ["O", 0.2479, 0.1263, 0.9488], ["O", 0.4538, 0.639, 0.9764], ["O", 0.1773, 0.4788, 0.4913], ["O", 0.8665, 0.8204, 0.6907], ["O", 0.329, 0.7901, 0.6461], ["O", 0.0582, 0.1753, 0.6875], ["O", 0.3787, 0.5191, 0.6032], ["O", 0.2985, 0.2678, 0.8617], ["O", 0.8908, 0.2275, 0.8677], ["Sn", 0.9905, 0.9824, 0.6782], ["O", 0.638, 0.6428, 0.5969], ["O", 0.6513, 0.0471, 0.9765], ["Zr", 0.745, 0.246, 0.5316], ["O", 0.8207, 0.0999, 0.664], ["O", 0.143, 0.9611, 0.5413], ["Zr", 0.6827, 0.7304, 0.6625], ["O", 0.0335, 0.4449, 0.6029], ["Zr", 0.0953, 0.9104, 0.789], ["Zr", 0.1086, 0.281, 0.7471], ["O", 0.6774, 0.5528, 0.4618], ["Sn", 0.3837, 0.2337, 0.6926], ["O", 0.2762, 0.3898, 0.9502], ["Sn", 0.6123, 0.2843, 0.7718], ["Zr", 0.0494, 0.321, 0.5413], ["Sn", 0.3497, 0.8707, 0.7096], ["O", 0.7359, 0.3154, 0.6222], ["Zr", 0.9331, 0.31, 0.6479], ["O", 0.8688, 0.912, 0.8209], ["O", 0.8387, 0.5812, 0.6533], ["Sn", 0.2906, 0.0831, 0.8853], ["O", 0.9904, 0.7265, 0.7746], ["O", 0.8685, 0.8017, 0.5824], ["O", 0.4176, 0.7486, 0.5485], ["O", 0.0087, 0.1892, 0.5973], ["O", 0.8102, 0.3119, 0.786], ["O", 0.4445, 0.9531, 0.8802], ["O", 0.0473, 0.8615, 0.9764], ["Zr", 0.9285, 0.4172, 0.8415], ["O", 0.6284, 0.1098, 0.8052], ["O", 0.4344, 0.5023, 0.4846], ["Zr", 0.962, 0.9975, 0.5667], ["O", 0.5017, 0.4485, 0.7809], ["Zr", 0.2528, 0.4533, 0.8864], ["Zr", 0.6147, 0.8264, 0.5606], ["Zr", 0.6318, 0.1065, 0.6365], ["O", 0.8649, 0.4087, 0.536], ["O", 0.7084, 0.838, 0.5041], ["O", 0.7663, 0.263, 0.4582], ["O", 0.2534, 0.3919, 0.6901], ["O", 0.5611, 0.3442, 0.5529], ["O", 0.5809, 0.1597, 0.4917], ["Sn", 0.5723, 0.4449, 0.6141], ["O", 0.4191, 0.0382, 0.6773], ["O", 0.5715, 0.7399, 0.8048], ["O", 0.3122, 0.8741, 0.7795], ["O", 0.4363, 0.0164, 0.5717], ["Sn", 0.5288, 0.6173, 0.7459], ["O", 0.0809, 0.4112, 0.7973], ["Zr", 0.3171, 0.5543, 0.5379], ["O", 0.1399, 0.9139, 0.72], ["O", 0.295, 0.2001, 0.7518], ["O", 0.5392, 0.5524, 0.6758]]}, "structure_after_r2scan": {"lattice_angstrom": [[8.708, 4.354, 0.0], [-4.354, 8.708, 0.0], [0.0, 0.0, 29.987]], "sites_fractional": [["Si", 0.9887, 0.9983, 0.4293], ["Si", 0.2705, 0.0962, 0.4364], ["Si", 0.1748, 0.4042, 0.4404], ["Si", 0.5298, 0.51, 0.4388], ["Si", 0.3904, 0.8007, 0.4329], ["Si", 0.6977, 0.8844, 0.4466], ["Si", 0.6195, 0.1951, 0.4378], ["Si", 0.9024, 0.2972, 0.4263], ["Si", 0.8154, 0.603, 0.4331], ["Si", 0.1005, 0.7022, 0.4335], ["C", 0.2456, 0.2568, 0.4024], ["C", 0.3414, 0.9543, 0.3995], ["C", 0.4523, 0.6468, 0.4006], ["C", 0.5525, 0.3479, 0.4039], ["C", 0.6483, 0.0446, 0.4024], ["C", 0.7506, 0.7511, 0.4011], ["C", 0.855, 0.4523, 0.3964], ["C", 0.9472, 0.1479, 0.3939], ["C", 0.0473, 0.8471, 0.3972], ["C", 0.1506, 0.5489, 0.4001], ["Si", 0.1009, 0.2017, 0.3619], ["Si", 0.1974, 0.9002, 0.3622], ["Si", 0.3028, 0.597, 0.3639], ["Si", 0.3996, 0.3007, 0.3656], ["Si", 0.4984, 0.0008, 0.3649], ["Si", 0.6014, 0.7014, 0.3641], ["Si", 0.6998, 0.3998, 0.3629], ["Si", 0.7933, 0.0962, 0.3623], ["Si", 0.8962, 0.7996, 0.3629], ["Si", 0.0035, 0.5011, 0.3615], ["C", 0.15, 0.05, 0.3267], ["C", 0.45, 0.15, 0.3267], ["C", 0.35, 0.45, 0.3267], ["C", 0.65, 0.55, 0.3267], ["C", 0.55, 0.85, 0.3267], ["C", 0.85, 0.95, 0.3267], ["C", 0.75, 0.25, 0.3267], ["C", 0.05, 0.35, 0.3267], ["C", 0.95, 0.65, 0.3267], ["C", 0.25, 0.75, 0.3267], ["Si", 0.0, 0.0, 0.2904], ["Si", 0.3, 0.1, 0.2904], ["Si", 0.2, 0.4, 0.2904], ["Si", 0.5, 0.5, 0.2904], ["Si", 0.4, 0.8, 0.2904], ["Si", 0.7, 0.9, 0.2904], ["Si", 0.6, 0.2, 0.2904], ["Si", 0.9, 0.3, 0.2904], ["Si", 0.8, 0.6, 0.2904], ["Si", 0.1, 0.7, 0.2904], ["C", 0.25, 0.25, 0.2541], ["C", 0.35, 0.95, 0.2541], ["C", 0.45, 0.65, 0.2541], ["C", 0.55, 0.35, 0.2541], ["C", 0.65, 0.05, 0.2541], ["C", 0.75, 0.75, 0.2541], ["C", 0.85, 0.45, 0.2541], ["C", 0.95, 0.15, 0.2541], ["C", 0.05, 0.85, 0.2541], ["C", 0.15, 0.55, 0.2541], ["Si", 0.1, 0.2, 0.2178], ["Si", 0.2, 0.9, 0.2178], ["Si", 0.3, 0.6, 0.2178], ["Si", 0.4, 0.3, 0.2178], ["Si", 0.5, 1.0, 0.2178], ["Si", 0.6, 0.7, 0.2178], ["Si", 0.7, 0.4, 0.2178], ["Si", 0.8, 0.1, 0.2178], ["Si", 0.9, 0.8, 0.2178], ["Si", 1.0, 0.5, 0.2178], ["C", 0.15, 0.05, 0.1815], ["C", 0.45, 0.15, 0.1815], ["C", 0.35, 0.45, 0.1815], ["C", 0.65, 0.55, 0.1815], ["C", 0.55, 0.85, 0.1815], ["C", 0.85, 0.95, 0.1815], ["C", 0.75, 0.25, 0.1815], ["C", 0.05, 0.35, 0.1815], ["C", 0.95, 0.65, 0.1815], ["C", 0.25, 0.75, 0.1815], ["Si", 0.0, 0.0, 0.1452], ["Si", 0.3, 0.1, 0.1452], ["Si", 0.2, 0.4, 0.1452], ["Si", 0.5, 0.5, 0.1452], ["Si", 0.4, 0.8, 0.1452], ["Si", 0.7, 0.9, 0.1452], ["Si", 0.6, 0.2, 0.1452], ["Si", 0.9, 0.3, 0.1452], ["Si", 0.8, 0.6, 0.1452], ["Si", 0.1, 0.7, 0.1452], ["C", 0.25, 0.25, 0.1089], ["C", 0.35, 0.95, 0.1089], ["C", 0.45, 0.65, 0.1089], ["C", 0.55, 0.35, 0.1089], ["C", 0.65, 0.05, 0.1089], ["C", 0.75, 0.75, 0.1089], ["C", 0.85, 0.45, 0.1089], ["C", 0.95, 0.15, 0.1089], ["C", 0.05, 0.85, 0.1089], ["C", 0.15, 0.55, 0.1089], ["Si", 0.1043, 0.2024, 0.0707], ["Si", 0.201, 0.9008, 0.0732], ["Si", 0.2998, 0.5994, 0.0738], ["Si", 0.3968, 0.2974, 0.0712], ["Si", 0.4995, 0.9977, 0.0721], ["Si", 0.6019, 0.6973, 0.0733], ["Si", 0.7007, 0.3989, 0.0728], ["Si", 0.8002, 0.1006, 0.0727], ["Si", 0.8986, 0.802, 0.0731], ["Si", 0.0013, 0.5018, 0.0719], ["C", 0.1537, 0.0491, 0.0349], ["C", 0.4453, 0.1444, 0.033], ["C", 0.3494, 0.452, 0.0369], ["C", 0.6516, 0.548, 0.0366], ["C", 0.553, 0.8448, 0.0372], ["C", 0.8498, 0.9515, 0.0364], ["C", 0.7514, 0.25, 0.0362], ["C", 0.0573, 0.3553, 0.0327], ["C", 0.9479, 0.6545, 0.037], ["C", 0.2505, 0.7495, 0.0382], ["Si", 0.9986, 0.0064, 0.0013], ["Si", 0.3048, 0.0636, 0.9954], ["Si", 0.2024, 0.4362, 0.9965], ["Si", 0.5025, 0.4919, 0.0022], ["Si", 0.4065, 0.7802, 0.0035], ["Si", 0.7006, 0.8981, 0.0014], ["Si", 0.6019, 0.1961, 0.0011], ["Si", 0.9012, 0.3035, 0.0006], ["Si", 0.8004, 0.6011, 0.0013], ["Si", 0.095, 0.7173, 0.0032], ["Zr", 0.9866, 0.5951, 0.7135], ["O", 0.7501, 0.7497, 0.976], ["Sn", 0.8695, 0.0894, 0.8164], ["O", 0.0108, 0.3904, 0.7059], ["O", 0.9585, 0.6501, 0.4599], ["O", 0.3623, 0.9144, 0.9747], ["Sn", 0.824, 0.7033, 0.8018], ["O", 0.288, 0.3131, 0.554], ["O", 0.3694, 0.6195, 0.8637], ["O", 0.5069, 0.237, 0.6321], ["O", 0.8377, 0.5494, 0.8415], ["O", 0.2465, 0.7475, 0.4596], ["O", 0.2021, 0.936, 0.85], ["O", 0.555, 0.3461, 0.9762], ["O", 0.7815, 0.6009, 0.7419], ["Zr", 0.3006, 0.8506, 0.5832], ["O", 0.0981, 0.4635, 0.8842], ["O", 0.5877, 0.7799, 0.7145], ["O", 0.1111, 0.9047, 0.6215], ["O", 0.3404, 0.1517, 0.4808], ["Zr", 0.3277, 0.5575, 0.6625], ["O", 0.9489, 0.1535, 0.9763], ["O", 0.8497, 0.4526, 0.9758], ["O", 0.1277, 0.6253, 0.664], ["O", 0.9576, 0.1356, 0.5199], ["O", 0.6206, 0.2147, 0.7097], ["O", 0.0435, 0.0743, 0.7752], ["Sn", 0.0124, 0.6275, 0.6043], ["O", 0.0311, 0.3276, 0.4588], ["O", 0.7474, 0.0503, 0.5724], ["Sn", 0.4334, 0.1788, 0.5381], ["O", 0.1405, 0.582, 0.9751], ["O", 0.1932, 0.6573, 0.5708], ["O", 0.6586, 0.8737, 0.6285], ["O", 0.5246, 0.8568, 0.4582], ["O", 0.1247, 0.0416, 0.4563], ["Zr", 0.4413, 0.7887, 0.838], ["O", 0.3665, 0.6312, 0.7267], ["O", 0.8531, 0.963, 0.4575], ["O", 0.2533, 0.1212, 0.9471], ["O", 0.4536, 0.6378, 0.976], ["O", 0.1903, 0.4619, 0.4929], ["O", 0.901, 0.7985, 0.6911], ["O", 0.3627, 0.7661, 0.6465], ["O", 0.0985, 0.1501, 0.6849], ["O", 0.4118, 0.4969, 0.6045], ["O", 0.3364, 0.2525, 0.8636], ["O", 0.9376, 0.1987, 0.8659], ["Sn", 0.0261, 0.9582, 0.6787], ["O", 0.6717, 0.6184, 0.5975], ["O", 0.651, 0.047, 0.9761], ["Zr", 0.7641, 0.2208, 0.5291], ["O", 0.8585, 0.077, 0.6623], ["O", 0.1688, 0.9337, 0.5401], ["Zr", 0.7152, 0.7091, 0.663], ["O", 0.0566, 0.4262, 0.6002], ["Zr", 0.1301, 0.8856, 0.7891], ["Zr", 0.1446, 0.2563, 0.7448], ["O", 0.6809, 0.5508, 0.4606], ["Sn", 0.419, 0.2085, 0.6931], ["O", 0.2797, 0.3833, 0.952], ["Sn", 0.6456, 0.2547, 0.7729], ["Zr", 0.0685, 0.3069, 0.5381], ["Sn", 0.3852, 0.8459, 0.71], ["O", 0.7673, 0.2918, 0.6235], ["Zr", 0.9679, 0.283, 0.6459], ["O", 0.9038, 0.885, 0.8187], ["O", 0.8718, 0.5638, 0.6532], ["Sn", 0.3125, 0.0669, 0.8869], ["O", 0.0265, 0.6977, 0.7743], ["O", 0.8982, 0.7808, 0.5793], ["O", 0.4471, 0.7267, 0.5501], ["O", 0.0451, 0.1693, 0.595], ["O", 0.8433, 0.2837, 0.7853], ["O", 0.4691, 0.9411, 0.8796], ["O", 0.0479, 0.8599, 0.9759], ["Zr", 0.9668, 0.3905, 0.8407], ["O", 0.6664, 0.0797, 0.8054], ["O", 0.4449, 0.4868, 0.484], ["Zr", 0.9926, 0.9783, 0.5657], ["O", 0.5374, 0.4212, 0.7801], ["Zr", 0.2902, 0.4384, 0.8883], ["Zr", 0.6468, 0.8002, 0.5603], ["Zr", 0.666, 0.084, 0.6368], ["O", 0.8793, 0.3846, 0.5368], ["O", 0.7175, 0.8197, 0.5014], ["O", 0.7713, 0.2587, 0.4576], ["O", 0.2894, 0.3685, 0.6915], ["O", 0.585, 0.3223, 0.5536], ["O", 0.5904, 0.1476, 0.4906], ["Sn", 0.606, 0.422, 0.6143], ["O", 0.4518, 0.0132, 0.6775], ["O", 0.6117, 0.7148, 0.8044], ["O", 0.3476, 0.8499, 0.7804], ["O", 0.4516, 0.0025, 0.5715], ["Sn", 0.5649, 0.5909, 0.7458], ["O", 0.1103, 0.3851, 0.7939], ["Zr", 0.3404, 0.53, 0.539], ["O", 0.1758, 0.8872, 0.7198], ["O", 0.33, 0.1731, 0.7519], ["O", 0.5739, 0.5294, 0.6761]]}, "definitions": "The barrier for holes is the channel's valence edge less the insulator's, and that for electrons is the insulator's conduction edge less the channel's. By our own rule, the glass's valence edge passes over one filled level for every 20 anions, which in oxides usually puts it 0.2 to 0.7 eV under the highest, and with nitrogen can put it further. Its conduction edge passes over up to as many empty levels that are spread over fewer than ten atoms.", "run_times": ["r²SCAN and HSE06 on the channel's crystal in our DFT code (8 atoms): 9 s on 16 vCPUs (AMD EPYC).", "melt, quench and vibrations of the glass with PET-MAD, 6 runs (105 atoms): 2,635 to 2,782 s each on 4 vCPUs (AMD EPYC).", "r²SCAN relaxation of the glass in our DFT code, 6 runs (105 atoms): 156 to 496 s each on 16 vCPUs (AMD EPYC, Intel Xeon).", "levels of the glass in our DFT code, once with HSE06 and twice with dielectric-dependent PBE0, 6 runs (105 atoms): 268 to 823 s each on 16 vCPUs (AMD EPYC, Intel Xeon).", "melt and quench of the insulator on the channel with PET-MAD, 10 runs (231 atoms): 689 to 1,535 s each on 16 vCPUs (AMD EPYC, Intel Xeon).", "r²SCAN relaxation of the stack in our DFT code, 10 runs (231 atoms): 81 to 292 s each on 16 vCPUs (AMD EPYC, Intel Xeon)."]}